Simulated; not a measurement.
{"formula": "MgZn7Se8", "space_group": "F-43m", "property": "a dopant's or impurity's charge states, levels and formation energy", "of": {"defect": "O on Se's site", "site": ["Se", "16e", 0.128, 0.128, 0.128]}, "series": ["Guests on Se's site in MgZn7Se8 (F-43m)", "O on Se's site in different crystals"], "results": {"r²SCAN": {"method": {"name": "r²SCAN supercell at one k-point, searched from several starting structures in PBEsol, corrected for its size, and set against HSE06's band edges, with the energies of the states that are stable or nearly so from a larger supercell of 128 atoms", "program": "VASP 6.6.1 for the supercells and the alignment of the band edges, and our DFT code for the host's permittivities, gap in HSE06 and competing phases, with our own scripts for the search, the relaxations and the size correction", "known_error": "As it's run here, against 16 measured levels of s and p elements on a site (12 in Si or Ge), this method was 0.09 eV off on average, or 7% of the gap (34% at worst), where guessing mid-gap is 31% off. That passed our mark. It gave no value for 2 more. The tests of the method as it's run here weren't blind: the calculation, and our rules for which values count, were refined after results on those cases had been seen, though nothing was fitted to them. Formation energies were checked only for 8 interstitial 3d metals in Si, and were 0.43 eV (16%) from measured ones on average, and mostly too low.", "formation_energies": "They are VASP's, all raised by 0.10 eV, which is our DFT code's difference from it on single points at a charge of 0, each with its own elements. That is because VASP's PAW files here are lighter."}, "values": {"host_band_gap_in_HSE06_eV": 2.5, "stable_charges": [0], "transition_levels": [], "formation_energy_with_fermi_level_at_valence_band_top_eV": {"0": 2.02}, "formation_energy_with_fermi_level_in_mid_gap_eV": 2.02, "growth_for_these_energies": {"favours_the_defect": "most", "chemical_potentials_from_elements_at_0_K_eV": {"O": -3.04, "Se": -0.04}, "in_equilibrium_with": ["the phases into which the crystal would decompose, in its place", "solid MgSe from the Materials Project", "solid MgO from the Materials Project"]}}, "bader_charges": {"method": "Bader's partition of r²SCAN's density in our DFT code, on VASP's structures and spins, in units of e. They are usually much smaller than formal charges.", "by_the_cell's_charge": {"0": {"guest": -1.39, "atom_that_it_replaces": -1.04, "nearest_neighbours": [{"element": "Mg", "count": 1, "mean_charge": 1.68, "in_the_perfect_crystal": 1.64}, {"element": "Zn", "count": 3, "mean_charge": 0.95, "in_the_perfect_crystal": 0.84}]}}}, "second_code": {"method": "Our DFT code repeated the stable states in r²SCAN as single points on VASP's structures and spins, with its own PAW files and its own energies of the elements. It then searched each for a lower electronic state, with the spin free and the atoms held. The structures, the band edges, any change in a larger supercell and any hydrogen-like estimate are taken from the first calculation, so those aren't checked.", "formation_energy_from_the_elements_in_mid_gap": {"VASP_eV": -1.09, "dft_eV": -0.98, "difference_as_percent": 9.7}, "search_by_charge": {"0": "It found no state more than 0.05 eV lower."}}}, "HSE06": {"method": {"name": "HSE06 supercell at one k-point, with the atoms relaxed from where r²SCAN left them after a search in PBEsol, and corrected for its size, with r²SCAN's changes of energy in a larger supercell of 128 atoms", "program": "Our DFT code, after the semilocal runs in VASP 6.6.1, with our own scripts for the search, the relaxations and the size correction", "known_error": "As it's run here, against 18 measured levels of s and p elements on a site (13 in Si or Ge), this method was 0.08 eV off on average, or 9% of the gap (36% at worst), and mostly too high, where guessing mid-gap is 32% off. That passed our mark. The tests of the method as it's run here weren't blind: the calculation, and our rules for which values count, were refined after results on those cases had been seen, though nothing was fitted to them."}, "values": {"host_band_gap_eV": 2.5, "stable_charges": [0], "transition_levels": []}}, "DD-RSH-CAM": {"method": {"name": "DD-RSH-CAM supercell at one k-point, with the atoms relaxed from where r²SCAN left them after a search in PBEsol, and corrected for its size, with r²SCAN's changes of energy in a larger supercell of 128 atoms", "program": "Our DFT code, after the semilocal runs in VASP 6.6.1, with our own scripts for the search, the relaxations and the size correction", "known_error": "As it's run here, against 16 measured levels of s and p elements on a site (13 in Si or Ge), this method was 0.10 eV off on average, or 10% of the gap (42% at worst), and mostly too high, where guessing mid-gap is 31% off. That passed our mark. It gave no value for 2 more. The tests of the method as it's run here weren't blind: the calculation, and our rules for which values count, were refined after results on those cases had been seen, though nothing was fitted to them."}, "values": {"host_band_gap_eV": 3.2, "stable_charges": [0], "transition_levels": []}}}, "agreement": "The functionals r²SCAN, HSE06 and DD-RSH-CAM agree that this defect stays neutral, with no donor or acceptor level. These results aren't independent: the hybrids start from r²SCAN's structures and spins, or from each other's, and try no other charge, and r²SCAN takes HSE06's band edges.", "formation_energy_from_the_elements_in_mid_gap": {"about": "The guest comes from its element at 0 K, and any atom that it replaces returns to its own, so no compound limits their chemical potentials. The Fermi level is in the middle of HSE06's gap, and each method has its own lowest charge there. The elements have r²SCAN's structures and magnetic orders in each method, but for weak moments and moves worth under 0.05 eV, and any change that r²SCAN found in a larger supercell is added in each. Unless it's noted otherwise, the r²SCAN and rev-vdW-DF2 values are VASP's, shifted by our DFT code's difference from it on single points in r²SCAN. The HSE06 value comes from the same code and supercells as its levels, with no dispersion forces. The rev-vdW-DF2 value comes from single points in VASP on r²SCAN's structures and spins, at each charge within 0.5 eV of the lowest in r²SCAN. HSE06's and rev-vdW-DF2's formation energies haven't been checked against measurements.", "r²SCAN": {"program": "VASP, shifted towards our DFT code", "charge": 0, "energy_eV": -0.98}, "HSE06": {"program": "our DFT code", "charge": 0, "energy_eV": -0.88, "by_charge_with_fermi_level_at_valence_band_top_eV": {"0": -0.88}}, "rev-vdW-DF2": {"program": "VASP, shifted towards our DFT code", "charge": 0, "energy_eV": -1.39}, "agreement": {"on_the_sign": "they agree", "spread_eV": 0.51, "spread_as_percent_of_the_mean_size": 47}}, "explaining_quantities": {"about": "These are for the first supercell, and the charges that came out stable, except those whose energy is only an estimate. Each functional relaxes from the last one's structure, and stops once it's predicted to gain under 8 meV more (16 in r²SCAN, after its first step), so distances may be a few hundredths of an Å off its own minimum, or still the last one's. One k-point can split bonds that should be equal, by as much as 6% for a soft centre in a narrow gap, and so a splitting of that size doesn't show a real distortion. A guest's move off its site may be false too. Orbitals are Kohn–Sham ones at the supercell's one k-point, which misses the band edges, and count from that functional's own valence-band top with no correction for the cell's charge, so they aren't transition levels. The nearest atoms needn't all be bonded.", "host_band_edges_on_r²SCAN's_structure_with_the_mean_potentials_aligned": {"r²SCAN": {"valence_band_top_eV": 0.0, "conduction_band_bottom_eV": 1.95}, "HSE06": {"valence_band_top_eV": -0.34, "conduction_band_bottom_eV": 2.15}}, "host_static_permittivity_in_r²SCAN_principal_values": [9.2, 9.2, 9.2], "r²SCAN": {"moments_and_shares": "within VASP's atomic spheres", "nearest_atoms_of_the_replaced_atom_Å": {"Zn": [2.45, 2.45, 2.45], "Mg": [2.52]}, "by_charge": {"0": {"no_atom_moved_in_this_functional": true, "nearest_atoms_Å": {"Mg": [2.01], "Zn": [2.08, 2.09, 2.1]}, "guest_off_its_site_Å": 0.02, "largest_move_of_a_host_atom_Å": 0.5, "the_cell's_moment_μB": 0, "highest_filled_orbital": {"eV": -0.1, "percent_on_the_guest": 0}, "lowest_empty_orbital": {"eV": 2.46, "percent_on_the_guest": 5}}}}, "HSE06": {"moments_and_shares": "Hirshfeld's and Voronoi's, in our DFT code", "nearest_atoms_of_the_replaced_atom_Å": {"Zn": [2.45, 2.45, 2.45], "Mg": [2.52]}, "by_charge": {"0": {"no_atom_moved_in_this_functional": true, "nearest_atoms_Å": {"Mg": [2.01], "Zn": [2.08, 2.09, 2.1]}, "guest_off_its_site_Å": 0.02, "largest_move_of_a_host_atom_Å": 0.5, "the_cell's_moment_μB": 0, "highest_filled_orbital": {"eV": -0.11, "percent_on_the_guest": 0}, "lowest_empty_orbital": {"eV": 3.04, "percent_on_the_guest": 6}}}}, "DD-RSH-CAM": {"moments_and_shares": "Hirshfeld's and Voronoi's, in our DFT code", "nearest_atoms_of_the_replaced_atom_Å": {"Zn": [2.45, 2.46, 2.46], "Mg": [2.51]}, "by_charge": {"0": {"nearest_atoms_Å": {"Mg": [1.99], "Zn": [2.07, 2.08, 2.08]}, "guest_off_its_site_Å": 0.02, "largest_move_of_a_host_atom_Å": 0.51, "the_cell's_moment_μB": 0, "highest_filled_orbital": {"eV": -0.1, "percent_on_the_guest": 0}, "lowest_empty_orbital": {"eV": 3.68, "percent_on_the_guest": 7}}}}}, "structure": {"host": {"relaxed_in": "r²SCAN", "relaxed_by": "our DFT code", "cell": {"a": 11.404}, "sites": [["Mg", "4a", 0, 0, 0], ["Zn", "4b", 0.5, 0.5, 0.5], ["Zn", "24g", 0.0001, 0.25, 0.25], ["Se", "16e", 0.128, 0.128, 0.128], ["Se", "16e", 0.6251, 0.6251, 0.6251]], "starting_structure": "an ordered model of a disordered alloy, made by putting other elements into a structure from the Materials Project or the Crystallography Open Database and relaxing it with the learned potential PET-OMat"}, "defect_in_r²SCAN": {"supercell_vectors_Å": [[0.0, 11.404, 0.0], [-11.404, 0.0, 0.0], [0.0, 0.0, 11.404]], "the_16_nearest_atoms_from_the_guest_by_charge_Å": {"0": [["Mg", -1.16, -1.16, -1.16], ["Zn", -1.21, 1.19, 1.21], ["Zn", 1.21, 1.2, -1.21], ["Zn", 1.21, -1.21, 1.21], ["Se", 0.0, 2.72, 2.73], ["Se", 2.73, 2.73, 0.01], ["Se", 2.73, 0.01, 2.73], ["Se", -0.02, 2.75, -2.8], ["Se", -2.8, 2.75, -0.01], ["Se", -0.02, -2.8, 2.75], ["Se", 2.75, -2.8, -0.01], ["Se", 2.75, -0.02, -2.8], ["Se", -2.8, -0.02, 2.75], ["Se", -2.81, -2.82, -0.04], ["Se", -2.82, -0.04, -2.82], ["Se", -0.04, -2.82, -2.81]]}}}, "notes": {"on all the methods": ["Charges from +2 to −2 were calculated, in a supercell of 64 atoms whose images lie 11.4 Å apart. There, at one mean-value k-point, away from Γ, VASP relaxed 45 defect structures with PBEsol, and then, with r²SCAN, the best at each charge that the defect held. A relaxation stops, often at its first step in the second functional, once it is predicted to gain under 4 meV more in the first or 8 meV in the second (16 after its first step), and that gain is counted. One that runs out of steps may have up to 50 meV left. The size correction (after Kumagai and Oba) uses a static permittivity of 9.2. Of the structures in PBEsol, 4 began from random distortions on the reported site, at a charge of 0. Where PBEsol left other forms near the best there, the lowest few were relaxed in r²SCAN too. That stage found no clearly lower state that is counted. Each of two sites of Se had its own search through the charges. The numbers here are for the site Se1, on which the defect costs least in r²SCAN, to within 0.1 eV, in mid-gap.", "The levels on the other site are only for information, and are from r²SCAN's energies in the first supercell, counted from HSE06's valence-band top. On Se2 it costs 0.73 eV more in mid-gap, and has no level in the gap.", "An electron that might trap itself beside it wasn't sought.", "Only the nearest neighbours are listed, so longer bonds may be left out.", "An element's sites are numbered in the order in which the structure lists them.", "Every value leaves out spin–orbit coupling, which in r²SCAN narrows the host's gap by 0.12 eV (6%).", "The host was relaxed with its symmetry kept. On a coarser k-mesh that both codes took, VASP's gap with the supercell's PAW files differs from our DFT code's in HSE06 by −0.019 eV (−0.7%), and in DD-RSH-CAM by −0.023 eV (−0.7%).", "DD-RSH-CAM's share of exact exchange comes from the electronic permittivity in r²SCAN, and wasn't made self-consistent. Fitted to the screening in the random-phase approximation on r²SCAN's bands, its inverse range is 1.22 Å⁻¹.", "The search can still miss a lower structure. In 91 settled defects of a random sample, twelve further random starting structures at each charge that they held lowered the least energy at some Fermi level by over 0.1 eV in 11, in r²SCAN's first supercell. The median of those falls was 0.4 eV (17% of the gap), and the largest 1.9 eV. Counting unstable charges too, 27 of 424 states fell by over 0.1 eV. This record's values include no such further random structures.", "To scale any error here, 0.1 eV is 4% of this crystal's gap in HSE06. The tests and other runs of ours that the methods' notes cite mostly used earlier builds of the programs."], "on r²SCAN": ["Aligned by the mean electrostatic potential, HSE06's valence-band top lies 0.34 eV below r²SCAN's, and its conduction-band bottom 0.20 eV above r²SCAN's, whose gap is 1.95 eV with the supercell's settings. Unless it is said below, a deep level stays put while those edges move, so its depth changes by that edge's shift.", "With r²SCAN, VASP also relaxed the states that are stable or nearly so in a larger supercell, of 128 atoms whose images lie 16.1 Å apart, and corrected them likewise. That changed their energies by +0.01 eV at 0. The results include those changes, while the structures are the first cell's. Any other charge takes the change of the nearest one that was repeated. Counting from the valence-band top, the first cell alone gave no level in the gap.", "The defect is neutral at every Fermi level, with no level in the gap.", "At a charge of 0, it has 1 Mg at 2.01 Å and 3 Zn at 2.09 Å, where Se had 3 Zn at 2.45 Å and 1 Mg at 2.53 Å.", "These energies put the crystal 8 meV per atom above its competing phases of other formulas, which is within the functional's error, so it is taken as level with them, which narrows the chemical potentials' range or fixes them.", "With the Fermi level at the valence-band top, the formation energy is 3.34 eV at a charge of +2. By these runs that charge is never stable, and in a larger cell the defect may not keep it.", "O₂ is taken as no richer than at 1000 K and 1 bar, and all else is at 0 K.", "HSE06 often makes so wide a gap too narrow, by a few tenths of an eV or, in the widest, by over 2 eV, so levels may lie further from one edge or both than is given, and one just inside the true gap may be missed. The edges' error also passes into the formation energies of charged states, and of those with a shallow or localised carrier.", "The chemical potentials rest on energies at 0 K in r²SCAN, by our DFT code, of the elements, the host and any competing phases, each relaxed within its symmetry and searched for lower magnetic states in small cells. Those phases were picked from lists of known and predicted crystals by earlier calculations and learned potentials' estimates, so one may have been missed. Unmeasured cells that seem to be only the host with a little of the guest weren't counted.", "The formation energy depends only on the difference between the two chemical potentials, and other pairs may give the same."], "on HSE06": ["Our DFT code then relaxed the perfect cell and two of the defect's structures in HSE06, on the same lattice. The perfect cell's atoms hardly moved. The valence-band top and the gap of 2.50 eV are HSE06's by our DFT code for the crystal's own cell, whose atoms were relaxed likewise, but on a k-mesh and with its symmetry kept. That hardly changed the gap.", "At each structure's end our DFT code searched for a lower electronic state, with the net spin free. The atoms were held in that search, so it can miss a state that is lower only once they have moved. For the states that count it found none more than 0.03 eV lower.", "With r²SCAN, VASP also relaxed the states that are stable or nearly so in a larger supercell, of 128 atoms whose images lie 16.1 Å apart, and corrected them likewise. That changed their energies by +0.01 eV at 0. HSE06 wasn't run in that cell, and its energies at those charges are given the same changes. Any other charge takes the change of the nearest one that was repeated.", "The defect is neutral at every Fermi level, with no level found in the gap. No positive state was found to be stable in the gap. No negative state was found to be stable in the gap.", "Counting from the valence-band top, the study from r²SCAN's energies, in the same gap, has no level in the gap.", "At a charge of 0, it has 1 Mg at 2.01 Å and 3 Zn at 2.09 Å, where Se had 3 Zn at 2.45 Å and 1 Mg at 2.53 Å.", "The defect's own relaxation in HSE06 gained 0.02 eV at +2 and 0.00 eV at 0.", "HSE06 often makes so wide a gap too narrow, by a few tenths of an eV or, in the widest, by over 2 eV, so levels may lie further from one edge or both than is given, and one just inside the true gap may be missed."], "on DD-RSH-CAM": ["Our DFT code then relaxed the perfect cell and two of the defect's structures in DD-RSH-CAM, on the same lattice. The perfect cell's atoms moved by up to 0.01 Å, which gained 0.01 eV, and the defect's structures were given the same moves beforehand. The valence-band top and the gap of 3.20 eV are DD-RSH-CAM's by our DFT code for the crystal's own cell, whose atoms were relaxed likewise, but on a k-mesh and with its symmetry kept. That hardly changed the gap. DD-RSH-CAM's share of exact exchange falls from 100% at short range to 16% at long range, which is the inverse of the crystal's electronic permittivity, and is half way between at 0.4 Å.", "At each structure's end our DFT code searched for a lower electronic state, with the net spin free. The atoms were held in that search, so it can miss a state that is lower only once they have moved. For the states that count it found none more than 0.03 eV lower.", "With r²SCAN, VASP also relaxed the states that are stable or nearly so in a larger supercell, of 128 atoms whose images lie 16.1 Å apart, and corrected them likewise. That changed their energies by +0.01 eV at 0. DD-RSH-CAM wasn't run in that cell, and its energies at those charges are given the same changes. Any other charge takes the change of the nearest one that was repeated.", "The defect is neutral at every Fermi level, with no level found in the gap. No positive state was found to be stable in the gap (though the crossing (+2/0) lies only 0.34 eV inside the valence band). No negative state was found to be stable in the gap.", "Counting from the valence-band top, the study from r²SCAN's energies, in HSE06's gap of 2.5 eV, has no level in the gap.", "At a charge of 0, it has 1 Mg at 1.99 Å and 3 Zn at 2.08 Å, where Se had 3 Zn at 2.45 Å and 1 Mg at 2.52 Å.", "At a charge of +2 it can rearrange, but the best such structure that was found misses being stable by 0.68 eV where it comes nearest: it has 1 Se at 1.81 Å, 1 Mg at 1.98 Å and 1 Zn at 2.08 Å, where Se had 3 Zn at 2.45 Å and 1 Mg at 2.52 Å (of which 2 Zn are now 3.01 to 4.23 Å away), and lies 1.3 Å off the site, and one Se atom has moved 1.4 Å towards the defect's site.", "The defect's own relaxation in DD-RSH-CAM gained 0.06 eV at +2 and 0.02 eV at 0."]}, "run_times": ["HSE06 single point, with a search for lower states, in our DFT code (64 atoms): 937 s on 8 vCPUs (Intel Xeon).", "HSE06 relaxation, with a search for lower states, in our DFT code, 3 runs (64 atoms): 233 to 951 s each on 8 vCPUs (AMD EPYC, Intel Xeon).", "HSE06 band edges of the host in our DFT code, 2 runs (16 atoms): 49 to 53 s each on 16 vCPUs (AMD EPYC).", "HSE06 relaxation of the host's own cell in our DFT code (16 atoms): 105 s on 8 vCPUs (Intel Xeon).", "DD-RSH-CAM single point, with a search for lower states, in our DFT code (64 atoms): 682 s on 8 vCPUs (AMD EPYC).", "DD-RSH-CAM relaxation, with a search for lower states, in our DFT code, 3 runs (64 atoms): 843 to 1,409 s each on 8 vCPUs (Intel Xeon).", "DD-RSH-CAM band edges of the host in our DFT code, 2 runs (16 atoms): 158 to 163 s each on 16 vCPUs (Intel Xeon).", "DD-RSH-CAM relaxation of the host's own cell in our DFT code (16 atoms): 224 s on 8 vCPUs (Intel Xeon).", "HSE06 single point of a reference in our DFT code, 2 runs (2 to 3 atoms): 10 to 26 s each on 8 vCPUs (AMD EPYC).", "r²SCAN single point, with a search for lower states, in our DFT code, 2 runs (64 atoms): 118 to 268 s each on 8 vCPUs (Intel Xeon).", "r²SCAN single point of a reference in our DFT code, 2 runs (2 to 3 atoms): 4 to 9 s each on 8 vCPUs (AMD EPYC)."]}